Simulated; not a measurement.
{"formula": "In2SnSe5", "space_group": "P1", "property": "orbital make-up of the electronic states", "method": {"name": "r²SCAN+rVV10, with Löwdin's projections of the states", "program": "our DFT code", "known_error": "In our tests on 61 crystals, our DFT code and VASP agreed within 0.05 eV on a centre and 1 point on a share nine times in ten, but another choice of orbitals often changes a share by 10 to 60% of itself, and typically moves a centre by 0.1 eV, or by 0.3 for an early metal's d and 0.7 for a metal's p."}, "notes": ["Our DFT code projects the states on free atoms' orbitals, made orthogonal by Löwdin's method, and our own script averages over energy, so counts and shares are approximate.", "A shell's centre is the mean energy of the middle 80% of its filled states, over all its element's atoms, and its marks are the means around their 10% and 90% points. Its count includes its share of the bonds, so a formally empty shell has one too.", "Energies are from the valence-band top, and states are counted down to −17 eV. A shell may have gaps between its marks, so its centre is a mean and needn't be a level. Weight in a distant band can pull a mark far out, and the centre too.", "The shares of the highest filled and the lowest empty state are means over any states that are degenerate with them. Those within 0.3 eV can differ, since a flatter band nearby can outweigh that state.", "The rest of the states lies in shells that aren't named, such as most elements' outer s, or in no orbital, as between the atoms.", "These states are calculated without spin–orbit coupling, which would split In 5p, Se 4p and Sn 5p.", "The remaining notes are on the crystal's structure and ground state.", "The gap in r²SCAN+rVV10 is typically 20 to 30% too narrow, by our tests."], "values": {"filled_shells": {"In 5s": {"electrons_per_atom": 1.0, "centre_eV": -5.83, "lower_mark_eV": -12.3, "upper_mark_eV": -3.5}, "In 5p": {"electrons_per_atom": 1.6, "centre_eV": null, "lower_mark_eV": null, "upper_mark_eV": -1.3}, "Sn 5s": {"electrons_per_atom": 1.3, "centre_eV": -7.79, "lower_mark_eV": -13.3, "upper_mark_eV": -5.3}, "Sn 5p": {"electrons_per_atom": 2.0, "centre_eV": null, "lower_mark_eV": null, "upper_mark_eV": -1.8}, "Se 4p": {"electrons_per_atom": 4.5, "centre_eV": -2.13, "lower_mark_eV": -5.0, "upper_mark_eV": -0.5}}, "shares_within_0.3_eV_of_the_valence_band_top_percent": {"Se 4p": 94, "In 5p": 2, "Sn 5p": 1, "the rest": 3}, "shares_within_0.3_eV_of_the_conduction_band_bottom_percent": {"Se 4p": 50, "In 5s": 19, "Sn 5s": 18, "In 5p": 2, "the rest": 11}, "shares_of_the_highest_filled_state_percent": {"Se 4p": 95, "In 5p": 1, "Sn 5p": 1, "the rest": 3}, "shares_of_the_lowest_empty_state_percent": {"Se 4p": 46, "In 5s": 23, "Sn 5s": 17, "In 5p": 1, "the rest": 13}}, "structure": {"cell": {"a": 6.569, "b": 6.496, "c": 6.997, "alpha": 70.4, "beta": 70.43, "gamma": 69.76}, "sites": [["In", "1a", 0, 0, 0], ["In", "1a", 0.4419, 0.3858, 0.8248], ["Sn", "1a", 1.0078, 0.5874, 0.5747], ["Se", "1a", 0.0105, 0.6144, 0.9385], ["Se", "1a", 0.2162, 0.8541, 0.2907], ["Se", "1a", 0.2765, 0.1749, 0.6564], ["Se", "1a", 0.6005, 0.213, 0.1382], ["Se", "1a", 0.6604, 0.6114, 0.4888]], "relaxed_in": "r²SCAN+rVV10", "starting_structure": "a calculated one from the Alexandria database"}, "ground_state": {"method": "r²SCAN+rVV10", "program": "our DFT code", "energy_above_hull_meV_per_atom": 112, "magnetic_order": "none"}, "notes_on_the_results": {"notes": ["Part of In 5p lies far down, among the s bands, which pull its lower mark down to −12.8 eV, and can pull its centre too, which comes out at −5.02 eV, so neither is given as a value.", "Part of Sn 5p lies far down, among the s bands, which pull its lower mark down to −12.6 eV, and can pull its centre too, which comes out at −4.83 eV, so neither is given as a value."]}, "run_times": {"this_property": ["Our DFT code, r²SCAN+rVV10 single point with density of states (8 atoms, 100 k-points, 900-point k-mesh for the density of states): 67 s on 16 vCPUs (AMD EPYC)."]}}